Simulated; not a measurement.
{"formula": "Y2Fe17N3", "space_group": "R-3m", "property": "Bader charges", "method": {"name": "r²SCAN, with Bader's analysis of the density", "program": "our DFT code", "known_error": "In our tests on over 100 crystals, our DFT code's and VASP's mean charges of an element differed by 0.01 e in the median, and by about 0.3 e at most, in perchlorates, where our DFT code's match a calculation with all the electrons."}, "notes": ["Sites are numbered by element in the order of the structure's list, and are given only where an element's atoms differ by 0.05 e or more.", "A Bader charge is not an oxidation state: in a salt it's usually smaller, and in an alloy it also counts how the atoms share the space.", "Our own script averages the atoms' charges, and gives any maximum of the density on a bond between two like atoms of a non-metal or metalloid to those atoms.", "Electrons between the atoms, as in an electride, count as an atom's unless the density has a maximum there.", "The remaining notes are on the crystal's structure and ground state.", "r²SCAN can give a metal moments that are too large, or that the real one lacks, and can choose the wrong order.", "r²SCAN puts the magnetic metals Cr, Fe and Co too low in energy beside many of their compounds, so this crystal's energy above the hull may be too high."], "values": {"mean_charges_e": {"Y": 1.79, "Fe": 0.06, "N": -1.53}, "charges_of_unlike_sites_e": {"Fe1": 0.06, "Fe2": -0.14, "Fe3": 0.13, "Fe4": 0.08}, "mean_basin_volumes_Å3": {"Y": 14.3, "Fe": 12.6, "N": 10.3}}, "structure": {"cell": {"a": 8.686, "c": 12.593}, "sites": [["Y", "6c", 0, 0, 0.341], ["Fe", "6c", 0, 0, 0.0959], ["Fe", "9d", 0.5, 0, 0.5], ["Fe", "18f", 0.2829, 0, 0], ["Fe", "18h", 0.1625, 0.8375, 0.18], ["N", "9e", 0.5, 0, 0]], "relaxed_in": "r²SCAN", "starting_structure": "a calculated one from the Materials Cloud three-dimensional crystals database, as copied in the data set Massive Atomic Diversity"}, "ground_state": {"method": "r²SCAN", "program": "our DFT code", "energy_above_hull_meV_per_atom": 116, "magnetic_order": "ferromagnetic"}, "run_times": {"this_property": ["Our DFT code, r²SCAN single point with Bader charges (22 atoms, 400 k-points, spin-polarised): 84 s on 16 vCPUs (AMD EPYC)."]}}